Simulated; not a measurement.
{"formula": "K2Ni(H2P2O7)2·2H2O", "space_group": "P-1", "property": "infrared spectrum", "method": {"name": "r²SCAN+U (U = 2.4 eV on Ni), from the harmonic vibrations at Γ and the Born charges, with those charges from Berry phases, and with the electronic permittivity in HSE06", "program": "dft", "known_error": "In our tests of r²SCAN on 200 measured infrared and Raman lines of 41 crystals, half of the frequencies were within 1.6% and nine in ten within 7%, soft ones worst, but no intensity was compared with a measurement; none of those tests was on a magnet."}, "notes": ["In our tests HSE06's electronic permittivity was 5% below the measured one in MnO, and 7 to 25% below PBEsol+U's in four oxides.", "By symmetry, the optical modes are 45Ag, seen in Raman spectra alone; and 45Au, seen in infrared spectra alone.", "Only a few kinds of bond are examined in naming a mode's motion, so it may also stretch others.", "The lines are at their harmonic, transverse frequencies. Stability away from Γ wasn't calculated. Intensities are areas, averaged over directions and for a mole of the formula as it's written. A relative one has the largest as 100, and is null where symmetry forbids the line. Only the main shares of the kinetic energy are given.", "The remaining notes are on the crystal's structure and ground state.", "In our tests on oxides of divalent Mn or Ni, the gap in r²SCAN with a U was mostly too narrow, by up to 1.8 eV.", "r²SCAN+U can choose the wrong magnetic order, or give one to a crystal that really has none."], "caution": "Some of these results are doubtful; see the notes after them.", "values": {"infrared_active_lines": 45, "strongest_line_cm-1": 2619, "its_intensity_km_per_mol": 8408, "total_intensity_km_per_mol": 35157, "highest_polar_longitudinal_frequency_cm-1": 3461, "lines": [{"frequency_cm-1": 55, "symmetry": "Ag", "relative_intensity": null, "raman_active": true, "kinetic_energy": "O 67%, P 29%", "motion": "shifts H₂P₂O₇ groups"}, {"frequency_cm-1": 69, "symmetry": "Ag", "relative_intensity": null, "raman_active": true, "kinetic_energy": "K 81%, O 16%"}, {"frequency_cm-1": 72, "symmetry": "Au", "relative_intensity": 0, "raman_active": false, "kinetic_energy": "K 60%, O 33%"}, {"frequency_cm-1": 73, "symmetry": "Au", "relative_intensity": 0, "raman_active": false, "kinetic_energy": "O 61%, K 23%"}, {"frequency_cm-1": 74, "symmetry": "Ag", "relative_intensity": null, "raman_active": true, "kinetic_energy": "O 45%, K 44%"}, {"frequency_cm-1": 92, "symmetry": "Ag", "relative_intensity": null, "raman_active": true, "kinetic_energy": "O 62%, K 27%"}, {"frequency_cm-1": 93, "symmetry": "Au", "relative_intensity": 0, "raman_active": false, "kinetic_energy": "O 55%, K 35%"}, {"frequency_cm-1": 106, "symmetry": "Ag", "relative_intensity": null, "raman_active": true, "kinetic_energy": "O 51%, K 36%"}, {"frequency_cm-1": 114, "symmetry": "Au", "relative_intensity": 0, "raman_active": false, "kinetic_energy": "O 52%, K 42%"}, {"frequency_cm-1": 120, "symmetry": "Ag", "relative_intensity": null, "raman_active": true, "kinetic_energy": "O 58%, K 28%"}, {"frequency_cm-1": 127, "symmetry": "Ag", "relative_intensity": null, "raman_active": true, "kinetic_energy": "O 65%, P 25%"}, {"frequency_cm-1": 133, "symmetry": "Au", "relative_intensity": 0, "raman_active": false, "kinetic_energy": "K 71%, O 17%"}, {"frequency_cm-1": 143, "symmetry": "Ag", "relative_intensity": null, "raman_active": true, "kinetic_energy": "K 46%, O 43%"}, {"frequency_cm-1": 148, "symmetry": "Au", "relative_intensity": 0, "raman_active": false, "kinetic_energy": "O 55%, Ni 23%", "motion": "turns H₂P₂O₇ groups"}, {"frequency_cm-1": 157, "symmetry": "Ag", "relative_intensity": null, "raman_active": true, "kinetic_energy": "O 65%, K 17%, P 16%"}, {"frequency_cm-1": 168, "symmetry": "Au", "relative_intensity": 0, "raman_active": false, "kinetic_energy": "O 64%, P 16%"}, {"frequency_cm-1": 177, "symmetry": "Ag", "relative_intensity": null, "raman_active": true, "kinetic_energy": "O 85%"}, {"frequency_cm-1": 178, "symmetry": "Au", "relative_intensity": 0, "raman_active": false, "kinetic_energy": "O 73%"}, {"frequency_cm-1": 183, "symmetry": "Au", "relative_intensity": 0, "raman_active": false, "kinetic_energy": "O 49%, Ni 40%"}, {"frequency_cm-1": 195, "symmetry": "Ag", "relative_intensity": null, "raman_active": true, "kinetic_energy": "O 84%"}, {"frequency_cm-1": 209, "symmetry": "Au", "relative_intensity": 0, "raman_active": false, "kinetic_energy": "O 81%"}, {"frequency_cm-1": 211, "symmetry": "Ag", "relative_intensity": null, "raman_active": true, "kinetic_energy": "O 82%"}, {"frequency_cm-1": 228, "symmetry": "Au", "relative_intensity": 2, "raman_active": false, "kinetic_energy": "O 83%"}, {"frequency_cm-1": 243, "symmetry": "Au", "relative_intensity": 0, "raman_active": false, "kinetic_energy": "O 53%, Ni 35%"}, {"frequency_cm-1": 245, "symmetry": "Ag", "relative_intensity": null, "raman_active": true, "kinetic_energy": "O 86%", "motion": "bends H₂P₂O₇ groups"}, {"frequency_cm-1": 254, "symmetry": "Ag", "relative_intensity": null, "raman_active": true, "kinetic_energy": "O 87%", "motion": "shifts H₂O groups"}, {"frequency_cm-1": 262, "symmetry": "Au", "relative_intensity": 2, "raman_active": false, "kinetic_energy": "O 54%, Ni 37%"}, {"frequency_cm-1": 271, "symmetry": "Au", "relative_intensity": 0, "raman_active": false, "kinetic_energy": "O 74%"}, {"frequency_cm-1": 305, "symmetry": "Ag", "relative_intensity": null, "raman_active": true, "kinetic_energy": "O 95%", "motion": "bends H₂P₂O₇ groups"}, {"frequency_cm-1": 322, "symmetry": "Ag", "relative_intensity": null, "raman_active": true, "kinetic_energy": "O 94%", "motion": "bends H₂P₂O₇ groups"}, {"frequency_cm-1": 322, "symmetry": "Au", "relative_intensity": 2, "raman_active": false, "kinetic_energy": "O 78%", "motion": "bends H₂P₂O₇ groups"}, {"frequency_cm-1": 343, "symmetry": "Au", "relative_intensity": 2, "raman_active": false, "kinetic_energy": "O 79%", "motion": "bends H₂P₂O₇ groups"}, {"frequency_cm-1": 358, "symmetry": "Ag", "relative_intensity": null, "raman_active": true, "kinetic_energy": "O 88%"}, {"frequency_cm-1": 368, "symmetry": "Au", "relative_intensity": 3, "raman_active": false, "kinetic_energy": "O 82%", "motion": "bends H₂P₂O₇ groups"}, {"frequency_cm-1": 380, "symmetry": "Ag", "relative_intensity": null, "raman_active": true, "kinetic_energy": "O 83%", "motion": "bends H₂P₂O₇ groups"}, {"frequency_cm-1": 386, "symmetry": "Au", "relative_intensity": 0, "raman_active": false, "kinetic_energy": "O 77%, Ni 16%", "motion": "stretches Ni–O"}, {"frequency_cm-1": 410, "symmetry": "Ag", "relative_intensity": null, "raman_active": true, "kinetic_energy": "O 92%", "motion": "bends H₂P₂O₇ groups"}, {"frequency_cm-1": 414, "symmetry": "Au", "relative_intensity": 0, "raman_active": false, "kinetic_energy": "O 86%", "motion": "bends H₂P₂O₇ groups"}, {"frequency_cm-1": 452, "symmetry": "Ag", "relative_intensity": null, "raman_active": true, "kinetic_energy": "O 69%, P 27%", "motion": "bends H₂P₂O₇ groups"}, {"frequency_cm-1": 457, "symmetry": "Au", "relative_intensity": 0, "raman_active": false, "kinetic_energy": "O 82%", "motion": "bends H₂P₂O₇ groups"}, {"frequency_cm-1": 469, "symmetry": "Ag", "relative_intensity": null, "raman_active": true, "kinetic_energy": "O 82%, P 16%", "motion": "bends H₂P₂O₇ groups"}, {"frequency_cm-1": 473, "symmetry": "Au", "relative_intensity": 8, "raman_active": false, "kinetic_energy": "O 71%, P 25%", "motion": "bends H₂P₂O₇ groups"}, {"frequency_cm-1": 508, "symmetry": "Au", "relative_intensity": 3, "raman_active": false, "kinetic_energy": "O 74%, P 24%", "motion": "bends H₂P₂O₇ groups"}, {"frequency_cm-1": 510, "symmetry": "Ag", "relative_intensity": null, "raman_active": true, "kinetic_energy": "O 81%, P 16%", "motion": "bends H₂P₂O₇ groups"}, {"frequency_cm-1": 528, "symmetry": "Au", "relative_intensity": 5, "raman_active": false, "kinetic_energy": "O 76%, P 22%", "motion": "bends H₂P₂O₇ groups"}, {"frequency_cm-1": 534, "symmetry": "Ag", "relative_intensity": null, "raman_active": true, "kinetic_energy": "O 70%, P 27%", "motion": "bends H₂P₂O₇ groups"}, {"frequency_cm-1": 547, "symmetry": "Ag", "relative_intensity": null, "raman_active": true, "kinetic_energy": "O 74%, P 23%", "motion": "bends H₂P₂O₇ groups"}, {"frequency_cm-1": 566, "symmetry": "Au", "relative_intensity": 3, "raman_active": false, "kinetic_energy": "O 70%, P 24%", "motion": "bends H₂P₂O₇ groups"}, {"frequency_cm-1": 578, "symmetry": "Au", "relative_intensity": 0, "raman_active": false, "kinetic_energy": "O 78%, P 20%", "motion": "bends H₂P₂O₇ groups"}, {"frequency_cm-1": 581, "symmetry": "Ag", "relative_intensity": null, "raman_active": true, "kinetic_energy": "O 77%, P 21%", "motion": "bends H₂P₂O₇ groups"}, {"frequency_cm-1": 661, "symmetry": "Au", "relative_intensity": 3, "raman_active": false, "kinetic_energy": "H 91%", "motion": "turns H₂O groups"}, {"frequency_cm-1": 663, "symmetry": "Ag", "relative_intensity": null, "raman_active": true, "kinetic_energy": "H 91%", "motion": "turns H₂O groups"}, {"frequency_cm-1": 729, "symmetry": "Au", "relative_intensity": 3, "raman_active": false, "kinetic_energy": "O 49%, P 42%", "motion": "stretches P–O"}, {"frequency_cm-1": 730, "symmetry": "Ag", "relative_intensity": null, "raman_active": true, "kinetic_energy": "O 47%, P 39%", "motion": "stretches P–O"}, {"frequency_cm-1": 805, "symmetry": "Au", "relative_intensity": 6, "raman_active": false, "kinetic_energy": "H 88%", "motion": "turns H₂O groups"}, {"frequency_cm-1": 806, "symmetry": "Ag", "relative_intensity": null, "raman_active": true, "kinetic_energy": "H 84%", "motion": "turns H₂O groups"}, {"frequency_cm-1": 835, "symmetry": "Ag", "relative_intensity": null, "raman_active": true, "kinetic_energy": "H 93%", "motion": "turns H₂O groups"}, {"frequency_cm-1": 846, "symmetry": "Au", "relative_intensity": 0, "raman_active": false, "kinetic_energy": "H 91%", "motion": "turns H₂O groups"}, {"frequency_cm-1": 901, "symmetry": "Ag", "relative_intensity": null, "raman_active": true, "kinetic_energy": "O 71%, P 21%", "motion": "stretches P–O antisymmetrically"}, {"frequency_cm-1": 902, "symmetry": "Au", "relative_intensity": 4, "raman_active": false, "kinetic_energy": "H 95%", "motion": "bends H₂P₂O₇ groups"}, {"frequency_cm-1": 916, "symmetry": "Au", "relative_intensity": 23, "raman_active": false, "kinetic_energy": "O 73%, P 23%", "motion": "stretches P–O antisymmetrically"}, {"frequency_cm-1": 927, "symmetry": "Ag", "relative_intensity": null, "raman_active": true, "kinetic_energy": "H 82%", "motion": "bends H₂P₂O₇ groups"}, {"frequency_cm-1": 954, "symmetry": "Au", "relative_intensity": 5, "raman_active": false, "kinetic_energy": "O 48%, H 38%", "motion": "stretches P–O"}, {"frequency_cm-1": 965, "symmetry": "Ag", "relative_intensity": null, "raman_active": true, "kinetic_energy": "O 87%", "motion": "stretches P–O"}, {"frequency_cm-1": 977, "symmetry": "Au", "relative_intensity": 10, "raman_active": false, "kinetic_energy": "H 54%, O 36%", "motion": "bends H₂P₂O₇ groups"}, {"frequency_cm-1": 979, "symmetry": "Ag", "relative_intensity": null, "raman_active": true, "kinetic_energy": "H 62%, O 27%", "motion": "bends H₂P₂O₇ groups"}, {"frequency_cm-1": 984, "symmetry": "Au", "relative_intensity": 4, "raman_active": false, "kinetic_energy": "O 78%, P 19%", "motion": "stretches P–O"}, {"frequency_cm-1": 995, "symmetry": "Ag", "relative_intensity": null, "raman_active": true, "kinetic_energy": "O 45%, H 34%, P 21%", "motion": "stretches P–O"}, {"frequency_cm-1": 1066, "symmetry": "Ag", "relative_intensity": null, "raman_active": true, "kinetic_energy": "O 66%, P 30%", "motion": "stretches P–O"}, {"frequency_cm-1": 1080, "symmetry": "Au", "relative_intensity": 22, "raman_active": false, "kinetic_energy": "O 64%, P 33%", "motion": "stretches P–O"}, {"frequency_cm-1": 1094, "symmetry": "Au", "relative_intensity": 4, "raman_active": false, "kinetic_energy": "O 66%, P 33%", "motion": "stretches P–O symmetrically"}, {"frequency_cm-1": 1109, "symmetry": "Ag", "relative_intensity": null, "raman_active": true, "kinetic_energy": "O 62%, P 36%", "motion": "stretches P–O"}, {"frequency_cm-1": 1163, "symmetry": "Au", "relative_intensity": 16, "raman_active": false, "kinetic_energy": "O 56%, P 41%", "motion": "stretches P–O antisymmetrically"}, {"frequency_cm-1": 1166, "symmetry": "Ag", "relative_intensity": null, "raman_active": true, "kinetic_energy": "O 56%, P 41%", "motion": "stretches P–O antisymmetrically"}, {"frequency_cm-1": 1183, "symmetry": "Au", "relative_intensity": 21, "raman_active": false, "kinetic_energy": "O 54%, P 43%", "motion": "stretches P–O antisymmetrically"}, {"frequency_cm-1": 1213, "symmetry": "Ag", "relative_intensity": null, "raman_active": true, "kinetic_energy": "O 55%, P 42%", "motion": "stretches P–O antisymmetrically"}, {"frequency_cm-1": 1306, "symmetry": "Ag", "relative_intensity": null, "raman_active": true, "kinetic_energy": "H 92%", "motion": "bends H₂P₂O₇ groups"}, {"frequency_cm-1": 1312, "symmetry": "Au", "relative_intensity": 4, "raman_active": false, "kinetic_energy": "H 93%", "motion": "bends H₂P₂O₇ groups"}, {"frequency_cm-1": 1367, "symmetry": "Au", "relative_intensity": 7, "raman_active": false, "kinetic_energy": "H 90%", "motion": "bends H₂P₂O₇ groups"}, {"frequency_cm-1": 1369, "symmetry": "Ag", "relative_intensity": null, "raman_active": true, "kinetic_energy": "H 91%", "motion": "bends H₂P₂O₇ groups"}, {"frequency_cm-1": 1680, "symmetry": "Au", "relative_intensity": 3, "raman_active": false, "kinetic_energy": "H 94%", "motion": "bends H₂O groups"}, {"frequency_cm-1": 1681, "symmetry": "Ag", "relative_intensity": null, "raman_active": true, "kinetic_energy": "H 94%", "motion": "bends H₂O groups"}, {"frequency_cm-1": 2538, "symmetry": "Ag", "relative_intensity": null, "raman_active": true, "kinetic_energy": "H 92%", "motion": "stretches O–H"}, {"frequency_cm-1": 2595, "symmetry": "Au", "relative_intensity": 77, "raman_active": false, "kinetic_energy": "H 92%", "motion": "stretches O–H"}, {"frequency_cm-1": 2619, "symmetry": "Au", "relative_intensity": 100, "raman_active": false, "kinetic_energy": "H 92%", "motion": "stretches O–H"}, {"frequency_cm-1": 2634, "symmetry": "Ag", "relative_intensity": null, "raman_active": true, "kinetic_energy": "H 92%", "motion": "stretches O–H"}, {"frequency_cm-1": 3392, "symmetry": "Au", "relative_intensity": 27, "raman_active": false, "kinetic_energy": "H 96%", "motion": "stretches O–H"}, {"frequency_cm-1": 3393, "symmetry": "Ag", "relative_intensity": null, "raman_active": true, "kinetic_energy": "H 95%", "motion": "stretches O–H"}, {"frequency_cm-1": 3427, "symmetry": "Au", "relative_intensity": 41, "raman_active": false, "kinetic_energy": "H 93%", "motion": "stretches O–H antisymmetrically"}, {"frequency_cm-1": 3427, "symmetry": "Ag", "relative_intensity": null, "raman_active": true, "kinetic_energy": "H 93%", "motion": "stretches O–H antisymmetrically"}]}, "structure": {"cell": {"a": 6.833, "b": 7.327, "c": 7.521, "alpha": 80.52, "beta": 72.33, "gamma": 83.08}, "sites": [["K", "2i", 0.3889, 0.7633, 0.201], ["Ni", "1a", 0, 0, 0], ["H", "2i", 0.114, 0.3113, 0.7875], ["H", "2i", 0.1276, 0.1712, 0.6461], ["H", "2i", 0.2509, 0.4536, 0.0328], ["H", "2i", 0.4449, 0.2249, 0.4276], ["P", "2i", 0.1761, 0.2231, 0.2553], ["P", "2i", 0.252, 0.6884, 0.7402], ["O", "2i", 0.0485, 0.2062, 0.7699], ["O", "2i", 0.0655, 0.7339, 0.6463], ["O", "2i", 0.2046, 0.1052, 0.1023], ["O", "2i", 0.244, 0.8278, 0.8682], ["O", "2i", 0.243, 0.4887, 0.8326], ["O", "2i", 0.2631, 0.1411, 0.4143], ["O", "2i", 0.266, 0.4158, 0.1661], ["O", "2i", 0.4374, 0.71, 0.5581]], "relaxed_in": "r²SCAN+U (U = 2.4 eV on Ni)", "starting_structure": "a measured one from the Crystallography Open Database"}, "ground_state": {"method": "r²SCAN+U", "program": "dft", "energy_above_hull_meV_per_atom": 0, "magnetic_order": "ferromagnetic", "kind_of_order_is_decided_in_this_method": false}, "notes_on_the_results": {"notes": ["The Born charges, as means over directions and each element's atoms, are 1.23 for K, 2.06 for Ni, 0.74 for H, 3.31 for P and −1.48 for O. A line's dipole needn't follow from the mean Born charges, since their principal values run from 1.75 to 2.50 for Ni, from 0.26 to 2.12 for H and from −2.96 to −0.70 for O.", "A proton lies in a short hydrogen bond, which harmonic vibrations describe poorly.", "The remaining notes are on the crystal's structure and ground state.", "The magnetic order is undecided, since the lowest states are too close to rank with confidence."]}, "run_times": {"this_property": ["r²SCAN+U finite-difference Γ-point phonons with their ground state (31 atoms, 36 k-points, spin-polarised): 19 min on 16 vCPUs (AMD EPYC).", "r²SCAN+U single point with Berry-phase polarisation, 94 runs (31 atoms, 48 k-points, spin-polarised): 17 to 34 s each on 16 vCPUs (AMD EPYC), summing to 39 min.", "HSE06 single point (31 atoms, 8 k-points, spin-polarised): 31 s on 16 vCPUs (AMD EPYC).", "HSE06 DFPT permittivity and Born charges with their ground state (31 atoms, 8 k-points, further k-points of its own for the field's response, spin-polarised): 8.4 min on 16 vCPUs (AMD EPYC).", "Together these used 18 vCPU-hours."]}}